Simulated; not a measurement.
{"formula": "BaBiO2F", "space_group": "P2_1/m", "property": "Bader charges", "method": {"name": "r²SCAN, with Bader's analysis of the density", "program": "our DFT code", "known_error": "In our tests on over 100 crystals, our DFT code's and VASP's mean charges of an element differed by 0.01 e in the median, and by about 0.3 e at most, in perchlorates, where our DFT code's match a calculation with all the electrons."}, "notes": ["Sites are numbered by element in the order of the structure's list, and are given only where an element's atoms differ by 0.05 e or more.", "A Bader charge is not an oxidation state: in a salt it's usually smaller, and in an alloy it also counts how the atoms share the space.", "Our own script averages the atoms' charges, and gives any maximum of the density on a bond between two like atoms of a non-metal or metalloid to those atoms.", "The values leave out spin–orbit coupling."], "caution": "The crystal's structure or ground state is in some doubt; see the notes after the results.", "values": {"mean_charges_e": {"Ba": 1.65, "Bi": 1.8, "O": -1.29, "F": -0.87}, "charges_of_unlike_sites_e": {"O1": -1.32, "O2": -1.25}, "mean_basin_volumes_Å3": {"Ba": 25.6, "Bi": 28.0, "O": 17.2, "F": 19.1}}, "structure": {"cell": {"a": 6.986, "b": 4.308, "c": 8.205, "beta": 118.02}, "sites": [["Ba", "2e", 0.2239, 0.25, 0.4665], ["Bi", "2e", 0.1826, 0.25, 0.9622], ["O", "2e", 0.0254, 0.25, 0.6796], ["O", "2e", 0.9367, 0.25, 0.0522], ["F", "2e", 0.529, 0.25, 0.3683]], "relaxed_in": "r²SCAN", "starting_structure": "a calculated one from the Open Quantum Materials Database"}, "ground_state": {"method": "r²SCAN", "program": "our DFT code", "energy_above_hull_meV_per_atom": 50, "magnetic_order": "none"}, "notes_on_the_results": {"notes": ["The remaining notes are on the crystal's structure and ground state.", "The crystal's relaxation moved far from the starting structure.", "Without spin–orbit coupling, a wide gap in r²SCAN of an oxide of Bi is typically within about 10% of the measured edge of absorption."]}, "run_times": {"this_property": ["Our DFT code, r²SCAN single point with Bader charges (10 atoms, 180 k-points): 10 s on 4 vCPUs (AMD EPYC)."]}}